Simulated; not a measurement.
{"formula": "CrTaTe4", "space_group": "C2/m", "property": "relaxed structure and formation energy", "method": {"name": "r²SCAN+rVV10", "program": "dft", "known_error": "On layered crystals in our tests, it missed measured formation enthalpies by 0.08 eV per atom and volumes by 1.9% on average. Its competing phases and elements may have used any of our builds. Put on one zero, their energies agreed within 0.13 meV per atom in nine of ten, but about one magnetic run in fifty ended in another state."}, "notes": ["A learned potential took the relaxation's first steps, and DFT finished it. No distortion of lower symmetry was looked for, except any that an order of spins or orbitals brings, so the crystal may be unstable against one.", "The values with spin–orbit coupling rest on a further run, with no atom moved and the spins started along c. All the others leave it out.", "The hull is built from a list of measured and predicted phases of these elements, in the same method. Most of those were relaxed by a learned potential and then loosely by DFT, which in a few left the potential's cell as it was.", "In our tests the cohesive energies of 22 transition metals missed by 0.4 eV per atom on average, and a compound carries its elements' errors in proportion.", "The states at the Fermi level are averaged over about 0.1 eV.", "A label such as Te1 counts that element's sites, in the structure's order.", "The formation energy is relative to antiferromagnetic bcc Cr, bcc Ta and trigonal Te.", "Our list of phases has no other structure of this formula, so none was compared.", "r²SCAN+rVV10 can give a metal moments that are too large, or that the real one lacks, and can choose the wrong order."], "values": {"formation_energy_eV_per_atom": -0.394, "energy_above_hull_meV_per_atom": 18, "cohesive_energy_eV_per_atom": 4.08, "band_gap_eV": 0.0, "states_at_fermi_level_per_eV_per_atom": 0.13, "unenhanced_sommerfeld_coefficient_mJ_per_K2_per_mol_of_atoms": 0.3, "density_g_per_cm3": 7.42, "volume_Å3_per_atom": 27.72, "magnetic_order": "antiferromagnetic", "kind_of_order_is_decided_in_this_method": true, "net_moment_μB_per_formula_unit": 0.0, "formation_energy_with_spin_orbit_eV_per_atom": -0.393, "band_gap_with_spin_orbit_eV": 0.0, "states_at_fermi_level_with_spin_orbit_per_eV_per_atom": 0.17, "dimensions_of_bonding": 2, "is_polar": false, "nearest_neighbours_Å": {"Cr–Te": 2.73, "Ta–Te": 2.77}, "neighbours": {"Cr": "6 Te at 2.73 Å [CrTe₆ octahedron, angles 85 to 95°]", "Ta": "6 Te (2 at 2.77 and 4 at 2.79 Å) [TaTe₆ octahedron, angles 85 to 95°]", "Te1": "1 Cr at 2.73 Å and 2 Ta at 2.79 Å", "Te2": "2 Cr at 2.73 Å and 1 Ta at 2.77 Å"}, "shortest_distances_of_other_pairs_Å": {"Cr–Ta": 3.77, "Cr–Cr": 3.77, "Ta–Ta": 3.77}, "lowest_mixture_of_other_formulas": [{"formula": "Cr5Te8", "space_group": "C2/m", "share_of_atoms": 0.433, "formation_energy_eV_per_atom": -0.442, "structure_is_from": "the Materials Project"}, {"formula": "TaTe2", "space_group": "C2/m", "share_of_atoms": 0.4, "formation_energy_eV_per_atom": -0.428, "structure_is_from": "the Materials Project"}, {"formula": "TaTe4", "space_group": "P4/ncc", "share_of_atoms": 0.167, "formation_energy_eV_per_atom": -0.297, "structure_is_from": "the Materials Project"}], "energy_above_that_mixture_meV_per_atom": 18}, "structure": {"cell": {"a": 14.995, "b": 3.773, "c": 6.525, "beta": 115.72}, "sites": [["Cr", "2a", 0, 0, 0], ["Ta", "2d", 0, 0.5, 0.5], ["Te", "4i", 0.1268, 0, 0.4518], ["Te", "4i", 0.376, 0, 0.0377]], "relaxed_in": "r²SCAN+rVV10", "before_relaxation": {"source": "a calculated one from the Alexandria database", "space_group": "C2/m", "cell": {"a": 15.87, "b": 3.736, "c": 6.435, "beta": 113.71}, "sites": [["Cr", "2a", 0, 0, 0], ["Ta", "2d", 0, 0.5, 0.5], ["Te", "4i", 0.1213, 0, 0.444], ["Te", "4i", 0.3822, 0, 0.0406]]}}, "notes_on_the_results": {"notes": ["Through its 6 Te, Cr shares edges with 2 Cr and 4 Ta. Through its 6 Te, Ta shares edges with 4 Cr and 2 Ta.", "The strongest bonds, judged by their lengths, form layers, and the shortest contact between those is Te–Te at 3.95 Å.", "It has no gap, as the valence and conduction bands overlap, by at least 0.38 eV.", "With spin–orbit coupling it has no gap, as the valence and conduction bands overlap by at least 0.23 eV. Without it there is none, as they overlap by at least 0.38 eV. The two overlaps come from different k-points, so a change in them needn't all be the coupling's."]}, "run_times": {"relaxation_and_ground_state": ["The learned potential PET-OMat, first guess at the structure, which DFT may not use (6 atoms): 9 s on 4 vCPUs (AMD EPYC).", "r²SCAN+rVV10 single point (6 atoms, 60 k-points, spin-polarised): 5 s on 4 vCPUs (AMD EPYC).", "r²SCAN+rVV10 single point, 14 runs (spin-polarised, light settings): from 6 s (6 atoms, 288 k-points) to 21 s (12 atoms, 162 k-points) on 16 vCPUs (AMD EPYC), summing to 3.1 min.", "r²SCAN+rVV10 relaxation, 9 runs (spin-polarised): from 24 s (6 atoms, 240 k-points, 8 steps) to 71 s (12 atoms, 120 k-points, 8 steps) on 16 vCPUs (AMD EPYC), summing to 7.1 min.", "r²SCAN+rVV10 single point with band energies, 3 runs (12 atoms, 320 k-points, spin-polarised): from 36 s (bands at 26 k-points) to 60 s (bands at 232 k-points) on 16 vCPUs (AMD EPYC), summing to 2.2 min.", "r²SCAN+rVV10 single point with density of states (12 atoms, 54 k-points, 432-point k-mesh for the density of states, spin-polarised): 24 s on 16 vCPUs (AMD EPYC).", "r²SCAN+rVV10+SOC single point with density of states (12 atoms, 54 k-points, 432-point k-mesh for the density of states): 74 s on 16 vCPUs (AMD EPYC).", "r²SCAN+rVV10+SOC single point with band energies (12 atoms, 54 k-points, bands at 12 k-points): 37 s on 16 vCPUs (AMD EPYC).", "Together these used 3.9 vCPU-hours."]}}